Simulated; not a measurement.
{"formula": "Li3VCl6", "space_group": "C2", "property": "Bader charges", "method": {"name": "r²SCAN+U (U = 1 eV on V), with Bader's analysis of the density", "program": "our DFT code", "known_error": "In our tests on over 100 crystals, our DFT code's and VASP's mean charges of an element differed by 0.01 e in the median, and by about 0.3 e at most, in perchlorates, where our DFT code's match a calculation with all the electrons."}, "notes": ["A Bader charge is not an oxidation state: in a salt it's usually smaller, and in an alloy it also counts how the atoms share the space.", "Our own script averages the atoms' charges, and gives any maximum of the density on a bond between two like atoms of a non-metal or metalloid to those atoms.", "The remaining notes are on the crystal's structure and ground state.", "In our tests on five chlorides and bromides, the gap in r²SCAN with a U was up to 1.5 eV too narrow.", "r²SCAN+U can choose the wrong magnetic order, or give one to a crystal that really has none."], "caution": "The crystal's structure or ground state is in some doubt; see the notes after the results.", "structure": {"cell": {"a": 6.303, "b": 10.743, "c": 6.293, "beta": 109.5}, "sites": [["Li", "2a", 0, 0, 0], ["Li", "2a", 0, 0.3346, 0], ["Li", "2b", 0, 0.5097, 0.5], ["V", "2a", 0, 0.6697, 0], ["Cl", "4c", 0.2266, 0.5117, 0.2375], ["Cl", "4c", 0.2366, 0.8299, 0.226], ["Cl", "4c", 0.2391, 0.6649, 0.7723]], "relaxed_in": "r²SCAN+U (U = 1 eV on V)", "starting_structure": "a calculated one, made by putting other elements into a structure from the Materials Project or the Crystallography Open Database and relaxing it with the learned potential PET-OMat"}, "values": {"mean_charges_e": {"Li": 0.91, "V": 1.79, "Cl": -0.76}, "mean_basin_volumes_Å3": {"Li": 3.6, "V": 9.3, "Cl": 29.9}}, "ground_state": {"method": "r²SCAN+U", "program": "our DFT code", "energy_above_hull_meV_per_atom": 7, "magnetic_order": "ferromagnetic", "kind_of_order_is_decided_in_this_method": false}, "notes_on_the_results": {"notes": ["The remaining notes are on the crystal's structure and ground state.", "The magnetic order is undecided, since the lowest states are too close to rank with confidence.", "The gap depends on the order: in r²SCAN+U and on the same k-points, another state, with opposed spins and no net moment, has a gap that is 0.18 eV wider."]}, "run_times": {"this_property": ["Our DFT code, r²SCAN+U single point with Bader charges (10 atoms, 192 k-points, spin-polarised): 26 s on 16 vCPUs (Intel Xeon)."]}}